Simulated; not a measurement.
{"step": "Ta(NH2)Cl* + H* → Ta(NH2)* + HCl*", "face": "ε-TaN(10-11)", "about": "Part of a network of reactions for the thermal atomic layer deposition of TaN on itself. The slab was cut from the crystal at rev-vdW-DF2's lattice (a = 5.210, c = 2.913 Å), and is 9.2 Å thick, with its lowest 58% of atoms held and N outermost. In rev-vdW-DF2 it had the lowest surface energy of 12 endings with the film's own formula, of 4 low-index faces that aren't polar, each in its smallest cell. In rev-vdW-DF2's tests of this slab with Cl, CO and an adatom, a finer k-mesh than the energies' moved an energy of adsorption by up to 0.02 eV (0.7%), a wider cell (where the site was the same) by 0.006 eV (0.3%), and more held layers by 0.03 eV (1.1%), where the percentages are of those energies' mean size. Vibrations are taken on a rigid slab, so by the reduced mass the stretch of a bond to one of its N, other than H's, can be a quarter or more too low. The film is taken to be this form of the crystal, though it may grow in another, or be amorphous.", "method": "Plane-wave PAW DFT in our DFT code. rev-vdW-DF2 made the structures and vibrations, from starts that learned potentials proposed, and r²SCAN+rVV10, optB88-vdW and RPBE are single points on those structures. optB88-vdW is close kin to rev-vdW-DF2, so their agreement shows little, and RPBE has no dispersion, so it binds large fragments too weakly. A star marks what is adsorbed. Each fragment is alone in its cell on a clean face, where a film that grows is crowded and rough. Energies are electronic, with no zero-point energy unless they say so. The slab is Ta48N48, with its lowest 56 atoms held, in a cell of 1.12 nm² by 25 Å, with a dipole correction. Its k-mesh is 2×2 shifted for structures and 3×3 shifted for energies, which are extrapolated from a Gaussian smearing of 0.2 eV. Each energy had a search for lower electronic states. rev-vdW-DF2's also tested for a magnet, and the other methods have spin only where it found one. Wavenumbers are with the slab held still, so by the reduced mass the stretch of a bond to one of its atoms is too low, by up to about half where that atom is much the lighter. Reactants and products are each at their lowest found, and apart, from runs that aren't among those timed here. Atoms count as bonded within 1.22 times the sum of their covalent radii plus 0.1 Å, and hollows of different stacking aren't told apart.", "search": "The learned potential PET-MAD began 36 scans and 80 guesses with the bonds half made, and refined the lowest. DFT tried 1 of the lowest paths, and a lower one may exist. Moves between sites and conformers are taken to be faster than the step. One calculator jumped between all these structures, which is the likely cause of any warning on its trajectory's energy.", "known_errors": ["Against 15 barriers of small molecules on Ru, Rh, Ir and NiAl, derived from measurements (three are those of functionals that match molecular beams, one of them RPBE), the mean absolute error was 0.41 eV (46% of the mean size) in rev-vdW-DF2, 0.50 (55%) in r²SCAN+rVV10, 0.35 (39%) in optB88-vdW and 0.16 (18%) in RPBE. On average rev-vdW-DF2 put the 7 from the gas 0.56 eV (77%) too low, the 5 splittings on the surface 0.29 eV (31%) too low and the 3 recombinations 0.28 eV (22%) too high. In rev-vdW-DF2, 29 differences between them of over 0.2 eV (0.87 on average) were 58% off, and 86% had the right sign. So rev-vdW-DF2 missed our pass mark (0.2 eV and 25%, with differences under 50% off and 85% right in sign). RPBE met it. Trends between faces are barely tested. No measured case had a halogen, a precursor or a large ligand, or was on Mo or a silicide.", "In all 26 whole reactions that were checked against tabulated enthalpies (of metal halides, carbonyls and RuO₄), all four methods put the way from the gaseous precursor to the film too far uphill, by a mean 1.6 to 1.9 eV a molecule (47% to 57% of the mean size). Their spread doesn't show this error, and how it's shared among the steps is unknown.", "A random 162 steps were searched again on PET-MAD alone, about three times as hard and from another seed. In rev-vdW-DF2 its top was over 0.1 eV lower (about 14% of a typical barrier) in 24, and that much higher in 11. Only 10 of the lower ones were converged saddles that lead to the products, and those were at most 0.5 eV lower.", "As a test of the program alone, VASP made r²SCAN+rVV10 single points on the same structures for 1099 steps of smaller fragments without spin. Its barriers differed from our DFT code's by a mean 0.004 eV (0.6% of their mean size), and by at most 0.03."], "outcome": "On the lowest proposed path DFT couldn't converge this step's saddle, so the barrier is only an estimate, which may be too high or too low. The top is no stationary point: DFT relaxed it with its reacting coordinates held where PET-MAD's path was highest, and with springs on any other bond within the adsorbate that was about to part. ", "in_rev-vdW-DF2": {"apart": {"Ta(NH2)Cl*": "Ta to 2 N and 4 Ta; N to 1 Ta", "H*": "H to 2 Ta", "Ta(NH2)*": "Ta to 2 N and 4 Ta; N to 1 Ta"}, "at_the_top": {"bonds_to_the_slab_Å": {"Ta1–N(s)": [2.09], "Ta1–Ta(s)": [2.64, 2.93, 2.97, 3.03], "Cl2–Ta(s)": [2.8, 2.87], "N3–Ta(s)": [2.22], "H6–Ta(s)": [2.15]}, "own_bonds_Å": {"Ta1–N3": 2.15, "N3–H4": 1.03, "N3–H5": 1.03, "Cl2–H6": 1.38}, "bader_charge_e": -0.42, "bader_charges_e": {"Ta1": 0.66, "Cl2": -0.47, "N3": -1.31, "H4": 0.37, "H5": 0.36, "H6": -0.02}, "work_function_eV": {"clean": 4.28, "with_it": 3.67}, "d_band_centre_of_the_bonded_atoms_when_clean_eV": 0.92, "largest_move_of_a_slab_atom_Å": 0.34, "wavenumbers_cm-1": "194i 131i 99 101 112 166 175 343 363 464 486 575 672 761 1472 1583 3293 3376", "structure_Å": "Ta1 0.00 0.00 1.10; Cl2 -1.10 -4.27 1.46; N3 -0.37 2.04 1.68; H4 -1.31 2.19 2.07; H5 0.31 2.57 2.24; H6 0.03 -4.21 0.68; Ta(s) 1.05 0.11 -1.32; Ta(s) -2.30 0.03 -0.71; Ta(s) -0.33 -2.46 -0.53; Ta(s) -0.26 2.58 -0.47; N(s) 1.34 -1.39 0.29; Ta(s) -2.51 -5.15 -0.87"}}, "notes": ["HCl* has no energy, as it relaxed to Cl* + H*."], "doubts": ["Some of these results are doubtful; see the notes after them."], "notes_on_the_results": {"doubts": ["No minimum was found for HCl on this face, so the barrier leaves out the products. With HCl as a gas they lie 3.69 eV above the reactants in rev-vdW-DF2, and 0.64 eV above this top, so freeing it takes at least that much more."]}, "run_times": ["a search for a fragment's poses with the learned potential PET-MAD (101 atoms): 572 s on 16 vCPUs (AMD EPYC).", "a search for a step's saddles with the learned potential PET-MAD (102 atoms): 877 s on 16 vCPUs (Intel Xeon).", "rev-vdW-DF2 search for a saddle and its ends in our DFT code, with the learned potential PET-MAD choosing the steps (102 atoms): 834 s on 16 vCPUs (Intel Xeon).", "rev-vdW-DF2 relaxation of a slab in our DFT code (96 atoms): 72 s on 16 vCPUs (AMD EPYC).", "rev-vdW-DF2 single point on a slab in our DFT code, with a search for lower electronic states, 3 runs (96 to 102 atoms): 51 to 1,028 s each on 16 vCPUs (AMD EPYC, Intel Xeon).", "r²SCAN+rVV10 single point on a slab in our DFT code, with a search for lower electronic states, 2 runs (96 to 102 atoms): 335 to 514 s each on 16 vCPUs (AMD EPYC, Intel Xeon).", "optB88-vdW single point on a slab in our DFT code, with a search for lower electronic states, 2 runs (96 to 102 atoms): 78 to 96 s each on 16 vCPUs (AMD EPYC).", "RPBE single point on a slab in our DFT code, with a search for lower electronic states, 2 runs (96 to 102 atoms): 153 to 156 s each on 16 vCPUs (Intel Xeon).", "rev-vdW-DF2 force constants of an adsorbate by finite differences in our DFT code (102 atoms): 855 s on 16 vCPUs (AMD EPYC)."]}